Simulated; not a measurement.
{"formula": "KMo2O2Cl7", "space_group": "C2/c", "property": "magnetic ground state among collinear orders", "method": {"name": "r²SCAN+U+rVV10 (U = 2.7 eV on Mo)", "program": "dft", "known_error": "On oxides and halides with a U in our tests, it told rightly whether a magnet has a net moment or is an antiferromagnet in 158 of 184, missed measured ordered moments by 0.3 μB on average, and gave an order to 10 of 11 that really have none. Its competing phases and elements may have used any of our builds. Put on one zero, their energies agreed within 0.13 meV per atom in nine of ten, but about one magnetic run in fifty ended in another state."}, "notes": ["The moments are spins alone, and a site's is that within a sphere whose radius is about 0.4 of its atom's shortest bond. That holds only a third to three quarters of a 4d or 5d ion's spin.", "A label such as Cl2 counts that element's sites, in the structure's order.", "A U can give moments to a compound with one d electron that really has none, as it does the metal SrVO₃, and VO₂, whose ions really pair."], "caution": "Some of these results are doubtful; see the notes after them.", "values": {"magnetic_order": "ferromagnetic", "kind_of_order_is_decided_in_this_method": false, "net_moment_μB_per_formula_unit": 2.0, "magnetisation_T": 0.078, "site_moments_μB": {"Mo": 0.4, "O": -0.09, "Cl2": 0.03}, "list_of_orders": [{"order": "parallel spins", "energy_meV_per_magnetic_atom": 0}, {"order": "spins opposed in none of the Mo–Mo pairs at 3.59 Å, none at 5.11 Å and all at 6.39 Å", "energy_meV_per_magnetic_atom": 0.1}, {"order": "spins opposed in none of the Mo–Mo pairs at 3.59 Å, all at 5.11 Å and none at 6.39 Å", "energy_meV_per_magnetic_atom": 0.2}, {"order": "spins opposed in all of the Mo–Mo pairs at 3.59 Å, none at 5.11 Å and all at 6.39 Å", "energy_meV_per_magnetic_atom": 0.3}]}, "structure": {"cell": {"a": 10.948, "b": 11.439, "c": 10.179, "beta": 110.25}, "sites": [["K", "4e", 0, 0.0842, 0.25], ["Mo", "8f", 0.1167, 0.2592, 0.6621], ["O", "8f", 0.2422, 0.171, 0.2919], ["Cl", "4e", 0, 0.5908, 0.25], ["Cl", "8f", 0.0108, 0.322, 0.4334], ["Cl", "8f", 0.1352, 0.1632, 0.8793], ["Cl", "8f", 0.1621, 0.0791, 0.5815]], "relaxed_in": "r²SCAN+U+rVV10 (U = 2.7 eV on Mo)", "starting_structure": "a calculated one from the Materials Project"}, "ground_state": {"method": "r²SCAN+U+rVV10", "program": "dft", "energy_above_hull_meV_per_atom": 7}, "notes_on_the_results": {"notes": ["By their coarse meshes of k-points, the list's energies can be several meV off.", "The lowest orders that were compared lie within 1 meV per magnetic atom of each other, so in this method the crystal would order only below about 10 K, if at all, unless other pairs of spins couple more strongly.", "The magnetic order is undecided, since the lowest states are too close to rank with confidence. One of them has opposed spins and no net moment, and the values are for another.", "This is the lowest state found from 11 collinear starts. The list's distances and energies, per Mo, are from rougher runs with fewer k-points, on the structure relaxed from parallel spins. The gap depends on the order: in r²SCAN+U+rVV10 and on the same k-points, another state, with opposed spins and no net moment, has a gap that is 0.10 eV wider. The list leaves out further states, from +0.3 up.", "The electrons with a U may settle in several states, and this is the lowest that a search found in this cell.", "The gap in r²SCAN+U+rVV10 may be too narrow, but a U on Mo or W can also open a gap in a crystal that is really a metal."]}}